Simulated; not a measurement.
{"formula": "PrSbO4", "space_group": "P2_1/c", "property": "band gap under pressure", "method": {"name": "r²SCAN, from cells of slightly less and more volume with the shape and atoms relaxed, at 0 K", "program": "our DFT code", "known_error": "In our tests of r²SCAN on nine mostly stiff crystals without moments, the gap's dE/d ln V was on average 1.0 eV from the measured one and its dE/dP 7 meV per GPa, though a soft crystal's error per GPa can be many times that; none of those tests used our PAW files with 4f in the core."}, "notes": ["With 4f held in the core, the band edges are those of the other electrons, and the real crystal may have a 4f level between them.", "The slopes leave out spin–orbit coupling, which can change them.", "The remaining notes are on the crystal's structure and ground state.", "Pr is calculated as trivalent, with its 4f electrons held in the core, so their moment and levels are left out. Its PAW file is pslibrary's, regenerated with an added f projector that was set by agreement with VASP.", "Pr's filled 4f level can really lie above the anions' bands, and narrow the gap greatly.", "The gap in r²SCAN is usually too narrow, unless a real 4f level lies inside it.", "The ground state's values with spin–orbit coupling are our DFT code's without it, plus the changes that VASP finds in r²SCAN, since our DFT code can't add it with our PAW files that hold 4f electrons in the core."], "caution": "The crystal's structure or ground state is in some doubt; see the notes after the results.", "structure": {"cell": {"a": 7.696, "b": 5.564, "c": 7.724, "beta": 100.81}, "sites": [["Pr", "4e", 0.1532, 0.2262, 0.4014], ["Sb", "4e", 0.3361, 0.7322, 0.1999], ["O", "4e", 0.1212, 0.5246, 0.1735], ["O", "4e", 0.1721, 0.5052, 0.6321], ["O", "4e", 0.333, 0.6472, 0.9467], ["O", "4e", 0.4412, 0.0872, 0.7936]], "relaxed_in": "r²SCAN", "starting_structure": "a calculated one from the Materials Project"}, "values": {"gap_slope_with_pressure_meV_per_GPa": 36.8, "gap_slope_with_log_volume_eV": -5.56, "least_direct_gap_slope_with_log_volume_eV": -5.23, "hydrostatic_bulk_modulus_GPa": 151}, "ground_state": {"method": "r²SCAN", "program": "our DFT code", "energy_above_hull_meV_per_atom": 0, "band_gap_eV": 3.07, "band_gap_with_spin_orbit_eV": 3.07, "magnetic_order_without_4f_moments": "none"}, "notes_on_the_results": {"notes": ["With 2% less and more volume (steps of 0.02 in ln V), and the shape and atoms relaxed, the pressure changes by +3.16 and −2.88 GPa, which is a bulk modulus of 151 GPa. Each 1% of volume changes a by 0.51%, b by 0.22% and c by 0.28%, and the angles too.", "The r²SCAN gap changes by +112 meV when squeezed and by −110 meV when stretched, so dE/d ln V is −5.56 eV and dE/dP is 36.8 meV per GPa.", "The least direct gap changes by +106 meV when squeezed and by −103 meV when stretched, so its dE/d ln V is −5.23 eV and its dE/dP is 34.6 meV per GPa.", "The remaining notes are on the crystal's structure and ground state.", "Only estimates put some other structures of this formula higher, so one may still be lower. They rest partly on a stored DFT result in our DFT code's r²SCAN+rVV10, shifted by a fit to the scale of our DFT code's r²SCAN, and partly on a structure that a learned potential relaxed, and DFT didn't."]}, "run_times": {"this_property": ["Our DFT code, r²SCAN relaxation in a fixed cell, 7 runs (24 atoms, 120 k-points): from 22 s (4 steps) to 34 s (5 steps) on 16 vCPUs (AMD EPYC), summing to 3.2 min.", "Our DFT code, r²SCAN single point with band energies, 3 runs (24 atoms, 32 k-points, bands at 58 k-points): 9 to 14 s each on 16 vCPUs (AMD EPYC), summing to 34 s.", "Together these used 61 vCPU-minutes."]}}